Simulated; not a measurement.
{"series": "A molecule breaks one of a surface atom's bonds (the proton's relay: none; the surface: amorphous SiO₂ with 1.4 free OH per nm²; the site: 1; the bond: to *O (a back bond); the atom's end groups: F₂; the atom's bonds to the solid: 2; the earlier steps: 1 × HF)", "what_changes": "the etchant", "about": "These values are gathered from the members' own records, and the series may have further members that aren't given here. A pair of members is compared in the methods that have both. The methods disagree on it if two put it in opposite orders, each by more than any stated margin, and it's otherwise too close to tell if one is within that margin. Signs are counted likewise. A percentage is null where the mean size is within the margin. Agreement between methods doesn't show that they're right.", "quantities": [{"quantity": "the barrier from the lowest earlier minimum on the surface to the saddle, in eV", "methods_and_checks": ["Plane-wave PAW DFT on slabs in VASP 6.6.1, with no zero-point terms. A learned potential proposed the structures, r²SCAN+rVV10 converged them, and any other method is a single point on those. Where 17 saddles from the same search were set against experiments, mostly for small molecules on silicon and metals, r²SCAN+rVV10's energy from the gas was off by 0.38 eV on average (70% of their mean size), and too low in 16. Against seven measured activation energies of eliminations from silanes, halodisilanes and germanes in the gas, r²SCAN+rVV10 with zero-point terms was off by 0.18 eV on average (8%), and missed our mark on the changes between like reactions (0.28 eV off, or about 100% of their mean size). On those molecules ωB97M-V (7%) and CCSD(T) (5%) met our marks. The highest step of one atom's removal didn't predict the measured activation energies of eight whole etches of Si and SiO₂, and missed our mark. Three of those, all by halogens or their atoms, had a stage for which no path to a stable product was found, and the other five were off by 0.8 eV on average (about 80%). These checks, and any counts of repeated searches, are from calculations in our DFT code, another code. The quickest 26 of 28 steps that were searched afresh in both codes had the same sort of outcome, though in one a search found only a part of the path. Their r²SCAN+rVV10 barriers and other energies differed by a mean 0.018 eV (under 2%), and by at most 0.05 eV but for two reaction energies (0.13 and 0.28 eV), whose searches probably found different products. The other 2 weren't compared. RPBE has no dispersion term, so can put a state that dispersion binds, as it does a large adsorbed molecule, far too high. The methods' agreement is therefore also counted without it. A value “on a cluster” is a hybrid's on the slab, corrected to the named method on a cluster that is cut from it, and so isn't independent of that hybrid's."], "agreement": {"margin": 0.03, "all methods but RPBE and ωB97M-V on a cluster": {"on_each_pair's_order": {"agree": 6, "disagree": 0}}, "all methods": {"on_each_pair's_order": {"agree": 5, "disagree": 0, "too_close_to_tell": 1}}, "HSE06-D3(BJ) against r²SCAN+rVV10": {"on_each_pair's_order": {"agree": 6, "disagree": 0}, "mean_difference": 0.108, "mean_absolute_difference_as_percent_of_the_mean_size": 6.8}, "rev-vdW-DF2 against r²SCAN+rVV10": {"on_each_pair's_order": {"agree": 6, "disagree": 0}, "mean_difference": -0.113, "mean_absolute_difference_as_percent_of_the_mean_size": 7.1}, "RPBE against r²SCAN+rVV10": {"on_each_pair's_order": {"agree": 6, "disagree": 0}, "mean_difference": 0.0975, "mean_absolute_difference_as_percent_of_the_mean_size": 9.0}, "ωB97M-V on a cluster against r²SCAN+rVV10": {"on_each_pair's_order": {"agree": 5, "disagree": 0, "too_close_to_tell": 1}, "mean_difference": 0.19, "mean_absolute_difference_as_percent_of_the_mean_size": 12.1}}}, {"quantity": "the largest rise on the whole way from the reactants to the products, any desorption included, in eV", "methods_and_checks": ["Plane-wave PAW DFT on slabs in VASP 6.6.1, with no zero-point terms. A learned potential proposed the structures, r²SCAN+rVV10 converged them, and any other method is a single point on those. Where 17 saddles from the same search were set against experiments, mostly for small molecules on silicon and metals, r²SCAN+rVV10's energy from the gas was off by 0.38 eV on average (70% of their mean size), and too low in 16. Against seven measured activation energies of eliminations from silanes, halodisilanes and germanes in the gas, r²SCAN+rVV10 with zero-point terms was off by 0.18 eV on average (8%), and missed our mark on the changes between like reactions (0.28 eV off, or about 100% of their mean size). On those molecules ωB97M-V (7%) and CCSD(T) (5%) met our marks. The highest step of one atom's removal didn't predict the measured activation energies of eight whole etches of Si and SiO₂, and missed our mark. Three of those, all by halogens or their atoms, had a stage for which no path to a stable product was found, and the other five were off by 0.8 eV on average (about 80%). These checks, and any counts of repeated searches, are from calculations in our DFT code, another code. The quickest 26 of 28 steps that were searched afresh in both codes had the same sort of outcome, though in one a search found only a part of the path. Their r²SCAN+rVV10 barriers and other energies differed by a mean 0.018 eV (under 2%), and by at most 0.05 eV but for two reaction energies (0.13 and 0.28 eV), whose searches probably found different products. The other 2 weren't compared. RPBE has no dispersion term, so can put a state that dispersion binds, as it does a large adsorbed molecule, far too high. The methods' agreement is therefore also counted without it. A value “on a cluster” is a hybrid's on the slab, corrected to the named method on a cluster that is cut from it, and so isn't independent of that hybrid's."], "agreement": {"margin": 0.03, "all methods but RPBE and ωB97M-V on a cluster": {"on_each_pair's_order": {"agree": 6, "disagree": 0}}, "all methods": {"on_each_pair's_order": {"agree": 5, "disagree": 0, "too_close_to_tell": 1}}, "HSE06-D3(BJ) against r²SCAN+rVV10": {"on_each_pair's_order": {"agree": 6, "disagree": 0}, "mean_difference": 0.108, "mean_absolute_difference_as_percent_of_the_mean_size": 6.8}, "rev-vdW-DF2 against r²SCAN+rVV10": {"on_each_pair's_order": {"agree": 6, "disagree": 0}, "mean_difference": -0.113, "mean_absolute_difference_as_percent_of_the_mean_size": 7.1}, "RPBE against r²SCAN+rVV10": {"on_each_pair's_order": {"agree": 6, "disagree": 0}, "mean_difference": 0.255, "mean_absolute_difference_as_percent_of_the_mean_size": 16.2}, "ωB97M-V on a cluster against r²SCAN+rVV10": {"on_each_pair's_order": {"agree": 5, "disagree": 0, "too_close_to_tell": 1}, "mean_difference": 0.19, "mean_absolute_difference_as_percent_of_the_mean_size": 12.1}}}, {"quantity": "the saddle's energy from the gas, in eV", "methods_and_checks": ["Plane-wave PAW DFT on slabs in VASP 6.6.1, with no zero-point terms. A learned potential proposed the structures, r²SCAN+rVV10 converged them, and any other method is a single point on those. Where 17 saddles from the same search were set against experiments, mostly for small molecules on silicon and metals, r²SCAN+rVV10's energy from the gas was off by 0.38 eV on average (70% of their mean size), and too low in 16. Against seven measured activation energies of eliminations from silanes, halodisilanes and germanes in the gas, r²SCAN+rVV10 with zero-point terms was off by 0.18 eV on average (8%), and missed our mark on the changes between like reactions (0.28 eV off, or about 100% of their mean size). On those molecules ωB97M-V (7%) and CCSD(T) (5%) met our marks. The highest step of one atom's removal didn't predict the measured activation energies of eight whole etches of Si and SiO₂, and missed our mark. Three of those, all by halogens or their atoms, had a stage for which no path to a stable product was found, and the other five were off by 0.8 eV on average (about 80%). These checks, and any counts of repeated searches, are from calculations in our DFT code, another code. The quickest 26 of 28 steps that were searched afresh in both codes had the same sort of outcome, though in one a search found only a part of the path. Their r²SCAN+rVV10 barriers and other energies differed by a mean 0.018 eV (under 2%), and by at most 0.05 eV but for two reaction energies (0.13 and 0.28 eV), whose searches probably found different products. The other 2 weren't compared. RPBE has no dispersion term, so can put a state that dispersion binds, as it does a large adsorbed molecule, far too high. The methods' agreement is therefore also counted without it. A value “on a cluster” is a hybrid's on the slab, corrected to the named method on a cluster that is cut from it, and so isn't independent of that hybrid's."], "agreement": {"margin": 0.03, "all methods but RPBE and ωB97M-V on a cluster": {"on_each_pair's_order": {"agree": 6, "disagree": 0}}, "all methods": {"on_each_pair's_order": {"agree": 6, "disagree": 0}}, "HSE06-D3(BJ) against r²SCAN+rVV10": {"on_each_pair's_order": {"agree": 6, "disagree": 0}, "mean_difference": 0.17, "mean_absolute_difference_as_percent_of_the_mean_size": 15.3}, "rev-vdW-DF2 against r²SCAN+rVV10": {"on_each_pair's_order": {"agree": 6, "disagree": 0}, "mean_difference": -0.055, "mean_absolute_difference_as_percent_of_the_mean_size": 7.2}, "RPBE against r²SCAN+rVV10": {"on_each_pair's_order": {"agree": 6, "disagree": 0}, "mean_difference": 0.717, "mean_absolute_difference_as_percent_of_the_mean_size": 64.5}, "ωB97M-V on a cluster against r²SCAN+rVV10": {"on_each_pair's_order": {"agree": 6, "disagree": 0}, "mean_difference": 0.24, "mean_absolute_difference_as_percent_of_the_mean_size": 21.6}}}, {"quantity": "the adsorption energy, in eV", "methods_and_checks": ["Plane-wave PAW DFT on slabs in VASP 6.6.1, with no zero-point terms. A learned potential proposed the structures, r²SCAN+rVV10 converged them, and any other method is a single point on those. Where 17 saddles from the same search were set against experiments, mostly for small molecules on silicon and metals, r²SCAN+rVV10's energy from the gas was off by 0.38 eV on average (70% of their mean size), and too low in 16. Against seven measured activation energies of eliminations from silanes, halodisilanes and germanes in the gas, r²SCAN+rVV10 with zero-point terms was off by 0.18 eV on average (8%), and missed our mark on the changes between like reactions (0.28 eV off, or about 100% of their mean size). On those molecules ωB97M-V (7%) and CCSD(T) (5%) met our marks. The highest step of one atom's removal didn't predict the measured activation energies of eight whole etches of Si and SiO₂, and missed our mark. Three of those, all by halogens or their atoms, had a stage for which no path to a stable product was found, and the other five were off by 0.8 eV on average (about 80%). These checks, and any counts of repeated searches, are from calculations in our DFT code, another code. The quickest 26 of 28 steps that were searched afresh in both codes had the same sort of outcome, though in one a search found only a part of the path. Their r²SCAN+rVV10 barriers and other energies differed by a mean 0.018 eV (under 2%), and by at most 0.05 eV but for two reaction energies (0.13 and 0.28 eV), whose searches probably found different products. The other 2 weren't compared. RPBE has no dispersion term, so can put a state that dispersion binds, as it does a large adsorbed molecule, far too high. The methods' agreement is therefore also counted without it. A value “on a cluster” is a hybrid's on the slab, corrected to the named method on a cluster that is cut from it, and so isn't independent of that hybrid's."], "agreement": {"margin": 0.03, "all methods but RPBE and ωB97M-V on a cluster": {"on_each_pair's_order": {"agree": 2, "disagree": 0, "too_close_to_tell": 4}}, "all methods": {"on_each_pair's_order": {"agree": 2, "disagree": 0, "too_close_to_tell": 4}}, "HSE06-D3(BJ) against r²SCAN+rVV10": {"on_each_pair's_order": {"agree": 2, "disagree": 0, "too_close_to_tell": 4}, "mean_difference": 0.06, "mean_absolute_difference_as_percent_of_the_mean_size": 13.0}, "rev-vdW-DF2 against r²SCAN+rVV10": {"on_each_pair's_order": {"agree": 5, "disagree": 0, "too_close_to_tell": 1}, "mean_difference": 0.055, "mean_absolute_difference_as_percent_of_the_mean_size": 11.9}, "RPBE against r²SCAN+rVV10": {"on_each_pair's_order": {"agree": 4, "disagree": 0, "too_close_to_tell": 2}, "mean_difference": 0.623, "mean_absolute_difference_as_percent_of_the_mean_size": 134.6}, "ωB97M-V on a cluster against r²SCAN+rVV10": {"on_each_pair's_order": {"agree": 4, "disagree": 0, "too_close_to_tell": 2}, "mean_difference": 0.0475, "mean_absolute_difference_as_percent_of_the_mean_size": 10.3}}}, {"quantity": "the reaction energy, in eV"}]}